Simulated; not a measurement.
{"formula": "Gd2Sc2BI5", "space_group": "C2/m", "property": "relaxed structure and formation energy", "method": {"name": "r²SCAN+rVV10", "program": "our DFT code", "known_error": "On layered crystals in our tests, it missed measured formation enthalpies by 0.08 eV per atom and volumes by 1.9% on average. Its competing phases and elements may have used any of our builds. Put on one zero, their energies agreed within 0.13 meV per atom in nine of ten, but about one magnetic run in fifty ended in another state."}, "notes": ["The values with spin–orbit coupling rest on a further run, with no atom moved and the spins started along c. All the others leave it out. In our tests on six compounds, our DFT code and VASP differed by 0.01 eV per atom on average in the coupling's effect on the formation energy.", "The hull is built from a list of measured and predicted phases of these elements, in the same method. Most of those were relaxed by a learned potential and then loosely by DFT, which in a few left the potential's cell as it was.", "In our tests the cohesive energies of 22 transition metals missed by 0.4 eV per atom on average, and a compound carries its elements' errors in proportion.", "A label such as I1 counts that element's sites, in the structure's order.", "Our list of phases has no other structure of this formula, so none was compared.", "Its gap is called direct or indirect in the zone of the magnetic cell, which is 4 times as large as the crystal's primitive cell and folds its bands.", "r²SCAN+rVV10 can choose the wrong magnetic order, or give one to a crystal that really has none."], "caution": "Some of these results are doubtful; see the notes after them.", "values": {"formation_energy_eV_per_atom": -1.229, "energy_above_hull_meV_per_atom": 37, "cohesive_energy_eV_per_atom": 4.29, "band_gap_eV": 0.19, "gap_is_direct": false, "least_direct_gap_eV": 0.28, "density_g_per_cm3": 5.62, "volume_Å3_per_atom": 31.02, "magnetic_order": "antiferromagnetic", "kind_of_order_is_decided_in_this_method": true, "net_moment_μB_per_formula_unit": 0.0, "formation_energy_with_spin_orbit_eV_per_atom": -1.216, "band_gap_with_spin_orbit_eV": 0.18, "dimensions_of_bonding": 2, "is_polar": false, "nearest_neighbours_Å": {"Sc–B": 2.34, "Gd–B": 2.63, "Sc–I": 2.97, "Gd–I": 3.12}, "neighbours": {"Gd": "2 B at 2.63 Å (99° apart), 4 I (1 at 3.12, 1 at 3.14 and 2 at 3.24 Å), 1 Gd at 3.42 Å and 4 Sc (2 at 3.51 and 2 at 3.52 Å) [GdB₂I₄ octahedron, angles 76 to 99°]", "Sc": "1 B at 2.34 Å, 5 I (2 at 2.97, 2 at 2.99 and 1 at 3.68 Å) and 4 Gd (2 at 3.51 and 2 at 3.52 Å) [ScBI₅ octahedron, uneven bonds, angles 75 to 105°]", "B": "2 Sc at 2.34 Å (180° apart) and 4 Gd at 2.63 Å", "I1": "4 Gd at 3.24 Å", "I2": "3 Sc (2 at 2.99 and 1 at 3.68 Å) and 1 Gd at 3.14 Å", "I3": "2 Sc at 2.97 Å and 1 Gd at 3.12 Å"}, "shortest_distances_of_other_pairs_Å": {"Sc–Sc": 3.98}, "lowest_mixture_of_other_formulas": [{"formula": "GdI2", "space_group": "R3m", "share_of_atoms": 0.6, "formation_energy_eV_per_atom": -1.533, "structure_is_from": "Alexandria"}, {"formula": "Sc4BI5", "space_group": "C2/m", "share_of_atoms": 0.2, "formation_energy_eV_per_atom": -1.178, "structure_is_from": "OQMD"}, {"formula": "ScB2", "space_group": "P6/mmm", "share_of_atoms": 0.12, "formation_energy_eV_per_atom": -0.922, "structure_is_from": "the Materials Project"}, {"formula": "Sc", "share_of_atoms": 0.08}], "energy_above_that_mixture_meV_per_atom": 37}, "structure": {"cell": {"a": 18.728, "b": 3.982, "c": 8.542, "beta": 103.11}, "sites": [["Gd", "4i", 0.5005, 0, 0.2006], ["Sc", "4i", 0.1282, 0, 0.064], ["B", "2a", 0, 0, 0], ["I", "2c", 0, 0, 0.5], ["I", "4i", 0.3298, 0, 0.1596], ["I", "4i", 0.3297, 0, 0.6739]], "relaxed_in": "r²SCAN+rVV10", "before_relaxation": {"source": "a calculated one from the Open Quantum Materials Database", "space_group": "C2/m", "cell": {"a": 21.233, "b": 3.974, "c": 8.633, "beta": 101.46}, "sites": [["Gd", "4i", 0.4998, 0, 0.1998], ["Sc", "4i", 0.1121, 0, 0.0556], ["B", "2a", 0, 0, 0], ["I", "2c", 0, 0, 0.5], ["I", "4i", 0.348, 0, 0.1618], ["I", "4i", 0.3488, 0, 0.6887]]}}, "notes_on_the_results": {"notes": ["DFT reaches this structure both by itself and after a learned potential has taken the relaxation's first steps. No distortion of lower symmetry was looked for, except any that an order of spins or orbitals brings, so the crystal may be unstable against one.", "Through its 4 I, Gd shares an edge with 1 Gd, and corners with 4 Gd (Gd–I–Gd 76 to 180°) and 5 Sc. Through its 5 I, Sc shares edges with 4 Sc, and corners with 5 Gd. That count leaves out B.", "The strongest bonds, judged by their lengths, form layers, and the shortest contact between those is Sc–I at 3.68 Å.", "The formation energy is relative to ferromagnetic hcp Gd, hcp Sc (ferromagnetic in r²SCAN+rVV10, unlike the real metal; the moments lower that metal by about 40 meV per Sc atom), α-rhombohedral B and solid I₂.", "In its magnetic order, a distortion shifts atoms by up to 0.03 Å, which is averaged out in the structure that is given.", "Spin–orbit coupling changes the gap by at most a third, and on average narrows the direct gaps by under a third of the least one, so the bands are taken not to be inverted by it. Its band edges weren't searched for again with spin–orbit coupling, so its gap with that may be too wide.", "In r²SCAN+rVV10, a gap as narrow as this crystal's is often half the real one, or less."]}, "run_times": {"relaxation_and_ground_state": ["The learned potential PET-OMat, first guess at the structure, which DFT may not use (10 atoms): 12 s on 4 vCPUs (AMD EPYC).", "Our DFT code, r²SCAN+rVV10 single point, 2 runs (10 atoms, 36 k-points, spin-polarised): 27 to 31 s each on 4 vCPUs (Intel Xeon).", "Our DFT code, r²SCAN+rVV10 single point, 22 runs (spin-polarised, light settings): from 9 s (10 atoms, 60 k-points) to 3.6 min (40 atoms, 48 k-points) on 16 vCPUs, summing to 15 min.", "Our DFT code, r²SCAN+rVV10 relaxation, 8 runs (spin-polarised): from 35 s (10 atoms, 60 k-points, 2 steps) to 10 min (40 atoms, 120 k-points, 2 steps) on 16 vCPUs (Intel Xeon), summing to 23 min.", "Our DFT code, r²SCAN+rVV10 single point with band energies, 4 runs (40 atoms, spin-polarised): from 61 s (12 k-points, bands at 12 k-points) to 15 min (120 k-points, bands at 104 k-points) on 16 vCPUs (Intel Xeon), summing to 31 min.", "Our DFT code, r²SCAN+rVV10+SOC single point with band energies (40 atoms, 12 k-points, bands at 12 k-points): 4.7 min on 16 vCPUs (Intel Xeon).", "Together these used 20 vCPU-hours."]}}